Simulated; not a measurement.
{"formula": "NaHgAsO4", "space_group": "Cmcm", "property": "orbital make-up of the electronic states", "method": {"name": "r²SCAN, with Löwdin's projections of the states", "program": "our DFT code", "known_error": "In our tests on 61 crystals, our DFT code and VASP agreed within 0.05 eV on a centre and 1 point on a share nine times in ten, but another choice of orbitals often changes a share by 10 to 60% of itself, and typically moves a centre by 0.1 eV, or by 0.3 for an early metal's d and 0.7 for a metal's p."}, "notes": ["Our DFT code projects the states on free atoms' orbitals, made orthogonal by Löwdin's method, and our own script averages over energy, so counts and shares are approximate.", "A shell's centre is the mean energy of the middle 80% of its filled states, over all its element's atoms, and its marks are the means around their 10% and 90% points. Its count includes its share of the bonds, so a formally empty shell has one too.", "What a shell has below the lowest energy that is counted, as in the 2s bands of N, O and F, is left out, so its count can be short.", "Energies are from the valence-band top, and states are counted down to −12 eV, or −17 for Hg 5d and As 4s. A shell may have gaps between its marks, so its centre is a mean and needn't be a level. Weight in a distant band can pull a mark far out, and the centre too.", "The shares of the highest filled and the lowest empty state are means over any states that are degenerate with them. Those within 0.3 eV can differ, since a flatter band nearby can outweigh that state.", "These states are calculated without spin–orbit coupling, which would split Hg 5d.", "The remaining notes are on the crystal's structure and ground state.", "The gap in r²SCAN is typically 20 to 30% too narrow, by our tests."], "caution": "Some of these results are doubtful; see the notes after them.", "structure": {"cell": {"a": 6.056, "b": 9.616, "c": 6.63}, "sites": [["Na", "4a", 0, 0, 0], ["Hg", "4c", 0, 0.3021, 0.25], ["As", "4c", 0, 0.6347, 0.25], ["O", "8f", 0, 0.2487, 0.5545], ["O", "8g", 0.2265, 0.5346, 0.25]], "relaxed_in": "r²SCAN", "starting_structure": "a calculated one, made by putting other elements into a structure from the Materials Project or the Crystallography Open Database and relaxing it with the learned potential PET-OMat"}, "values": {"filled_shells": {"Hg 5d": {"electrons_per_atom": 9.8, "centre_eV": -4.93, "lower_mark_eV": -6.1, "upper_mark_eV": -2.8}, "As 4s": {"electrons_per_atom": 0.5, "centre_eV": -8.18, "lower_mark_eV": -8.7, "upper_mark_eV": -5.7}, "As 4p": {"electrons_per_atom": 1.2, "centre_eV": -4.4, "lower_mark_eV": -6.1, "upper_mark_eV": -2.7}, "O 2p": {"electrons_per_atom": 5.0, "centre_eV": -2.19, "lower_mark_eV": -6.0, "upper_mark_eV": -0.4}}, "shares_within_0.3_eV_of_the_valence_band_top_percent": {"O 2p": 85, "Hg 5d": 11, "the rest": 3}, "shares_within_0.3_eV_of_the_conduction_band_bottom_percent": {"O 2p": 19, "Hg 5d": 7, "As 4s": 4, "As 4p": 2, "the rest": 68}, "shares_of_the_highest_filled_state_percent": {"O 2p": 76, "Hg 5d": 18, "As 4p": 1, "the rest": 6}, "shares_of_the_lowest_empty_state_percent": {"O 2p": 16, "Hg 5d": 8, "As 4s": 4, "As 4p": 2, "the rest": 70}}, "ground_state": {"method": "r²SCAN", "program": "our DFT code", "energy_above_hull_meV_per_atom": 0, "magnetic_order": "none"}, "notes_on_the_results": {"notes": ["The rest of the states lies in shells that aren't named, such as most elements' outer s, or in no orbital, as between the atoms. At the conduction-band bottom it is so large that the named shells are a poor description. Most metals' empty p shells aren't projected on, so their neighbours' counts and shares take in part of that weight."]}, "run_times": {"this_property": ["Our DFT code, r²SCAN single point with density of states (14 atoms, 100 k-points, 1,089-point k-mesh for the density of states): 24 s on 16 vCPUs (Intel Xeon)."]}}